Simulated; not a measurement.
{"formula": "MgZnSe2", "space_group": "R3m", "property": "dielectric response", "method": {"name": "r²SCAN perturbation theory for the field, and r²SCAN+rVV10 finite displacements for the vibrations, at 0 K", "program": "dft", "known_error": "In our tests against measurements, in r²SCAN, electronic permittivities of main-group and closed-shell compounds were typically 4% too high (65 crystals), and static ones under 20 were 4% off (85, mostly measured at room temperature)."}, "notes": ["The indices and the reflectance, at normal incidence, hold well below the gap and above the vibrations, and the polarisability is by Clausius and Mossotti's relation. A single permittivity is a mean over directions, and the single index and the reflectance follow from the mean electronic permittivity. The principal indices are listed lowest first, and the birefringence is their spread.", "Tensors have x along a and y in the plane of a and b, and a Born tensor is that of the atom at its site's listed position, with a row for each direction of the field. An element's sites are numbered in the structure's order.", "The listed frequencies are harmonic, at Γ and transverse, with each degenerate set given once. Stability away from Γ wasn't calculated.", "The static permittivity is for a cell that keeps its shape, so it leaves out any part from a piezoelectric strain.", "The remaining notes are on the crystal's structure and ground state.", "The gap in r²SCAN+rVV10 is typically 20 to 30% too narrow, by our tests."], "caution": "The crystal's structure or ground state is in some doubt; see the notes after the results.", "values": {"static_permittivity": 8.05, "electronic_permittivity": 5.26, "ionic_permittivity": 2.79, "refractive_index": 2.29, "principal_refractive_indices": [2.265, 2.309, 2.309], "birefringence": 0.044, "reflectance_below_the_gap": 0.154, "electronic_polarisability_Å3_per_formula_unit": 13.6, "static_permittivity_tensor": [[8.21, 0, 0], [0, 8.21, 0], [0, 0, 7.73]], "electronic_permittivity_tensor": [[5.33, 0, 0], [0, 5.33, 0], [0, 0, 5.13]], "born_charges_e": [{"site": "Mg", "mean": 1.9, "tensor": [[1.81, 0, 0], [0, 1.81, 0], [0, 0, 2.08]]}, {"site": "Zn", "mean": 2.05, "tensor": [[2.15, 0, 0], [0, 2.15, 0], [0, 0, 1.84]]}, {"site": "Se1", "mean": -2.06, "tensor": [[-2.19, 0, 0], [0, -2.19, 0], [0, 0, -1.8]]}, {"site": "Se2", "mean": -1.89, "tensor": [[-1.78, 0, 0], [0, -1.78, 0], [0, 0, -2.12]]}], "infrared_active_frequencies_cm-1": [54, 174, 188, 209, 298, 301], "permittivity_that_each_adds": [0.02, 0.07, 1.22, 0.39, 0.68, 0.4], "other_optical_frequencies_cm-1": [], "highest_polar_longitudinal_frequency_cm-1": 340}, "structure": {"cell": {"a": 4.084, "c": 20.106}, "sites": [["Mg", "3a", 0, 0, 0], ["Zn", "3a", 0, 0, 0.5001], ["Se", "3a", 0, 0, 0.1279], ["Se", "3a", 0, 0, 0.6216]], "relaxed_in": "r²SCAN+rVV10", "starting_structure": "a calculated one from the Alexandria database"}, "ground_state": {"method": "r²SCAN+rVV10", "program": "dft", "energy_above_hull_meV_per_atom": 32, "magnetic_order": "none"}, "notes_on_the_results": {"notes": ["Of the 2.79 that the ions add to the mean permittivity, 1.22 comes from the vibration at 188 cm⁻¹ (kinetic energy 51% Zn and 49% Se), 0.68 from that at 298 cm⁻¹ (76% Mg and 24% Se) and 0.40 from that at 301 cm⁻¹ (88% Mg and 11% Se). The polar vibrations' mean frequency, weighted by what each adds and taken over inverse squares, is 220 cm⁻¹. That leaves out those under 188 cm⁻¹, which together add only 0.09.", "The lowest optical vibration's kinetic energy is 64% Se, 22% Zn and 14% Mg, and the highest one's 88% Mg and 11% Se.", "The remaining notes are on the crystal's structure and ground state.", "Another structure of this formula, one from Alexandria in space group Pna2_1, lies 8 meV per atom below the crystal."]}, "run_times": {"this_property": ["r²SCAN+rVV10 finite-difference Γ-point phonons with their ground state (4 atoms, 196 k-points): 17 s on 16 vCPUs (AMD EPYC).", "r²SCAN DFPT permittivity and Born charges with their ground state (4 atoms, 196 k-points, further k-points of its own for the field's response): 39 s on 4 vCPUs (AMD EPYC).", "Together these used 7.1 vCPU-minutes."]}}